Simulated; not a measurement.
{"formula": "LiAcCrH6", "space_group": "P-6m2", "property": "relaxed structure and formation energy", "method": {"name": "r²SCAN", "program": "dft", "known_error": "On magnetic metals in our tests, it missed measured formation enthalpies by 0.08 eV per atom and volumes by 2% on average."}, "notes": ["A learned potential took the relaxation's first steps, and DFT finished it. No distortion of lower symmetry was looked for, except any that an order of spins or orbitals brings, so the crystal may be unstable against one.", "The values with spin–orbit coupling rest on a further run, with no atom moved and the spins started along c. All the others leave it out.", "The hull is built from a list of measured and predicted phases of these elements, in the same method. Most of those were relaxed by a learned potential and then loosely by DFT, which in a few left the potential's cell as it was.", "In our tests the cohesive energies of 22 transition metals missed by 0.4 eV per atom on average, and a compound carries its elements' errors in proportion.", "The states at the Fermi level are averaged over about 0.1 eV.", "The formation energy leaves out zero-point energy, which matters with so much hydrogen.", "The formation energy is relative to bcc Li, fcc Ac, antiferromagnetic bcc Cr and H₂ molecules.", "Our list of phases has no other structure of this formula, so none was compared.", "Actinium has no stable isotope, so this crystal is radioactive.", "r²SCAN can give a metal moments that are too large, or that the real one lacks, and can choose the wrong order.", "r²SCAN puts the magnetic metals Cr, Fe and Co too low in energy beside many of their compounds, so this crystal's energy above the hull may be too high."], "structure": {"cell": {"a": 4.725, "c": 4.715}, "sites": [["Li", "1a", 0, 0, 0], ["Ac", "1d", "1/3", "2/3", 0.5], ["Cr", "1e", "2/3", "1/3", 0], ["H", "6n", 0.8228, 0.1772, 0.2444]], "relaxed_in": "r²SCAN", "before_relaxation": {"source": "a calculated one from the Alexandria database", "space_group": "P-6m2", "cell": {"a": 4.69, "c": 4.673}, "sites": [["Li", "1a", 0, 0, 0], ["Ac", "1d", "1/3", "2/3", 0.5], ["Cr", "1e", "2/3", "1/3", 0], ["H", "6n", 0.8222, 0.1778, 0.248]]}}, "values": {"formation_energy_eV_per_atom": -0.406, "energy_above_hull_meV_per_atom": 17, "cohesive_energy_eV_per_atom": 2.92, "band_gap_eV": 0.0, "states_at_fermi_level_per_eV_per_atom": 0.11, "unenhanced_sommerfeld_coefficient_mJ_per_K2_per_mol_of_atoms": 0.26, "density_g_per_cm3": 5.32, "volume_Å3_per_atom": 10.13, "magnetic_order": "ferromagnetic", "kind_of_order_is_decided_in_this_method": true, "net_moment_μB_per_formula_unit": 2.73, "formation_energy_with_spin_orbit_eV_per_atom": -0.405, "band_gap_with_spin_orbit_eV": 0.0, "states_at_fermi_level_with_spin_orbit_per_eV_per_atom": 0.12, "dimensions_of_bonding": 3, "is_polar": false, "nearest_neighbours_Å": {"Cr–H": 1.72, "Li–H": 1.85, "Ac–H": 2.65}, "neighbours": {"Li": "6 H at 1.85 Å [LiH₆ trigonal prism]", "Ac": "12 H at 2.65 Å, 6 Li at 3.61 Å and 6 Cr at 3.61 Å", "Cr": "6 H at 1.72 Å, 3 Li at 2.73 Å and 6 Ac at 3.61 Å [CrH₆ trigonal prism]", "H": "1 Cr at 1.72 Å, 1 Li at 1.85 Å and 2 Ac at 2.65 Å"}, "lowest_mixture_of_other_formulas": [{"formula": "AcH3", "space_group": "Fm-3m", "share_of_atoms": 0.444, "formation_energy_eV_per_atom": -0.675, "structure_is_from": "the Materials Project"}, {"formula": "Li3CrH6", "space_group": "R-3", "share_of_atoms": 0.37, "formation_energy_eV_per_atom": -0.331, "structure_is_from": "our own calculations"}, {"formula": "CrH2", "space_group": "I4/mmm", "share_of_atoms": 0.167, "formation_energy_eV_per_atom": -0.004, "structure_is_from": "the Materials Project"}, {"formula": "Cr", "share_of_atoms": 0.018}], "energy_above_that_mixture_meV_per_atom": 17}, "notes_on_the_results": {"notes": ["Through its 6 H, Li shares edges with 6 Ac and 3 Cr. Through its 12 H, Ac shares edges with 6 Li, 6 Ac and 6 Cr. Through its 6 H, Cr shares edges with 3 Li and 6 Ac.", "Its electrons could fill whole bands, but these overlap the next by at least 1.38 eV."]}, "run_times": {"relaxation_and_ground_state": ["The learned potential PET-OMat, first guess at the structure, which DFT may not use (9 atoms): 9 s on 4 vCPUs (AMD EPYC).", "r²SCAN single point, 11 runs: from 12 s (9 atoms, 5×5×5 k-mesh, spin-polarised) to 95 s (18 atoms, 256 k-points, spin-polarised, light settings) on 4 vCPUs (Intel Xeon), summing to 9.1 min.", "r²SCAN single point, 6 runs (spin-polarised, light settings): from 9 s (18 atoms, 405 k-points) to 30 s (18 atoms, 450 k-points) on 16 vCPUs (Intel Xeon), summing to 1.9 min.", "r²SCAN relaxation, 2 runs (spin-polarised, 6 steps): 28 s (18 atoms, 108 k-points) and 37 s (9 atoms, 8×8×8 k-mesh) on 16 vCPUs (Intel Xeon).", "r²SCAN single point with band energies (9 atoms, 11×11×11 k-mesh, bands at 200 k-points, spin-polarised): 32 s on 16 vCPUs (Intel Xeon).", "r²SCAN single point with density of states (9 atoms, 6×6×6 k-mesh, 12×12×12 k-mesh for the density of states, spin-polarised): 53 s on 4 vCPUs (Intel Xeon).", "r²SCAN+SOC single point with density of states (9 atoms, 6×6×6 k-mesh, 12×12×12 k-mesh for the density of states): 58 s on 16 vCPUs (Intel Xeon).", "Together these used 1.9 vCPU-hours."]}}